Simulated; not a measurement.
{"step": "CH3Cl* → CH3* + Cl*", "face": "θ-CuAl₂(101)", "about": "Part of a network of reactions for the thermal atomic layer deposition of CuAl2 on itself. The slab was cut from the crystal at rev-vdW-DF2's lattice (a = 6.044, c = 4.870 Å), and is 6.3 Å thick, with its lowest 42% of atoms held and Al and Cu outermost. In rev-vdW-DF2 its surface energy is 20% above that of the lowest face that was tried, (001), at chemical potentials midway between those of the film's equilibria with its two neighbouring solids. In rev-vdW-DF2's tests of this slab with Cl, CO and an adatom, a finer k-mesh than the energies' moved an energy of adsorption by up to 0.03 eV (2.5%), a wider cell (where the site was the same) by 0.01 eV (1.1%), and more held layers by 0.11 eV (10.4%), where the percentages are of those energies' mean size. By rev-vdW-DF2's static energies this ending would take up more Al even at the film's Al-poor limit, so a lone fragment here binds to a face that would probably be partly covered. The film is taken to be this form of the crystal, though it may grow in another, or be amorphous.", "method": "Plane-wave PAW DFT in our DFT code. rev-vdW-DF2 made the structures and vibrations, from starts that learned potentials proposed, and r²SCAN+rVV10, optB88-vdW and RPBE are single points on those structures. optB88-vdW is close kin to rev-vdW-DF2, so their agreement shows little, and RPBE has no dispersion, so it binds large fragments too weakly. A star marks what is adsorbed. Each fragment is alone in its cell on a clean face, where a film that grows is crowded and rough. Energies are electronic, with no zero-point energy unless they say so. The slab is Al48Cu24, with its lowest 30 atoms held, in a cell of 1.41 nm² by 22.5 Å, with a dipole correction. Its k-mesh is 2×2 shifted for structures and 3×3 shifted for energies, which are extrapolated from a Gaussian smearing of 0.2 eV. Each energy had a search for lower electronic states. rev-vdW-DF2's also tested for a magnet, and the other methods have spin only where it found one. Wavenumbers are with the slab held still, so by the reduced mass the stretch of a bond to one of its atoms is too low, by up to about half where that atom is much the lighter. Reactants and products are each at their lowest found, and apart, from runs that aren't among those timed here. Free molecules and solids were relaxed in rev-vdW-DF2 too, in cells and meshes of their own, and each method has one cutoff for them and the slab. Atoms count as bonded within 1.22 times the sum of their covalent radii plus 0.1 Å, and hollows of different stacking aren't told apart.", "search": "The learned potential PET-MAD began 18 scans and 40 guesses with the bonds half made, and refined the lowest, which it also tried at 24 other places. Another learned potential climbed from 32 copies of the lowest tops. DFT tried 4 of the lowest paths, and a lower one may exist. Moves between sites and conformers are taken to be faster than the step. One calculator jumped between all these structures, which is the likely cause of any warning on its trajectory's energy.", "known_errors": ["Against 15 barriers of small molecules on Ru, Rh, Ir and NiAl, derived from measurements (three are those of functionals that match molecular beams, one of them RPBE), the mean absolute error was 0.41 eV (46% of the mean size) in rev-vdW-DF2, 0.50 (55%) in r²SCAN+rVV10, 0.35 (39%) in optB88-vdW and 0.16 (18%) in RPBE. On average rev-vdW-DF2 put the 7 from the gas 0.56 eV (77%) too low, the 5 splittings on the surface 0.29 eV (31%) too low and the 3 recombinations 0.28 eV (22%) too high. In rev-vdW-DF2, 29 differences between them of over 0.2 eV (0.87 on average) were 58% off, and 86% had the right sign. So rev-vdW-DF2 missed our pass mark (0.2 eV and 25%, with differences under 50% off and 85% right in sign). RPBE met it. Trends between faces are barely tested. No measured case had a halogen, a precursor or a large ligand, or was on Mo or a silicide.", "A random 162 steps were searched again on PET-MAD alone, about three times as hard and from another seed. In rev-vdW-DF2 its top was over 0.1 eV lower (about 14% of a typical barrier) in 24, and that much higher in 11. Only 10 of the lower ones were converged saddles that lead to the products, and those were at most 0.5 eV lower.", "As a test of the program alone, VASP made r²SCAN+rVV10 single points on the same structures for 1099 steps of smaller fragments without spin. Its barriers differed from our DFT code's by a mean 0.004 eV (0.6% of their mean size), and by at most 0.03."], "outcome": "The top is a saddle that was converged on DFT's forces, with a negative curvature along its mode. DFT relaxations from its two sides gave the structures before and after it. Those could stop at 0.05 eV/Å, so either may be a shelf and no true minimum.", "top_above_the_reactants_eV": {"rev-vdW-DF2": 0.6, "r²SCAN+rVV10": 0.54, "optB88-vdW": 0.6, "RPBE": 0.82, "range": "0.28 eV, 44% of their mean size (0.06 eV without RPBE)"}, "top_above_the_free_molecule_eV": {"rev-vdW-DF2": 0.31, "r²SCAN+rVV10": 0.24, "optB88-vdW": 0.26, "RPBE": 0.91, "range": "0.67 eV, 156% of their mean size (0.07 eV without RPBE)", "signs": "agree"}, "reaction_energy_eV": {"rev-vdW-DF2": -1.83, "r²SCAN+rVV10": -2.2, "optB88-vdW": -1.87, "RPBE": -1.68, "range": "0.52 eV, 27% of their mean size (0.37 eV without RPBE)", "signs": "agree"}, "rates": {"about": "By transition-state theory, at kT/h over the highest in free energy of the top and the two sides, with no tunnelling, diffusion or count of equivalent paths. Where two fragments meet, a constant is per site, and is to be multiplied by both coverages. The adsorbate's atoms vibrate harmonically on a rigid slab, with imaginary modes and those under 50 cm⁻¹ raised to that, which understates the entropy of what is loosely bound.", "°C": [200, 300, 400], "forward": {"rev-vdW-DF2_zero_point_change_to_the_top_eV": -0.06, "rev-vdW-DF2_prefactor_over_the_top_at_300_°C_per_s": "5.0e+11", "log10_rate_constant_per_s": {"rev-vdW-DF2": [5.9, 6.9, 7.7], "r²SCAN+rVV10": [6.5, 7.4, 8.1], "optB88-vdW": [5.9, 7.0, 7.7], "RPBE": [3.5, 5.0, 6.0], "range": [3.0, 2.4, 2.1], "range_without_RPBE": [0.6, 0.5, 0.4]}}, "backward": {"rev-vdW-DF2_zero_point_change_to_the_top_eV": 0.01, "rev-vdW-DF2_prefactor_over_the_top_at_300_°C_per_s": "3.9e+12", "log10_rate_constant_per_s": {"rev-vdW-DF2": [-13.4, -8.9, -5.7], "r²SCAN+rVV10": [-16.7, -11.6, -8.0], "optB88-vdW": [-13.8, -9.2, -5.9], "RPBE": [-14.1, -9.5, -6.2], "range": [3.3, 2.7, 2.3], "range_without_RPBE": [3.3, 2.7, 2.3]}}, "from_the_gas": {"about": "Of an ideal gas that is trapped at every collision, and then either leaves or takes this step, on 15 sites a nm².", "collisions_per_site_and_s_at_10_Pa": [11000.0, 10000.0, 9500.0], "log10_chance_per_collision": {"rev-vdW-DF2": [-5.9, -5.2, -4.7], "r²SCAN+rVV10": [-5.3, -4.7, -4.2], "optB88-vdW": [-5.4, -4.8, -4.3], "RPBE": [-12.4, -10.6, -9.2], "range": [7.1, 5.9, 5.0], "range_without_RPBE": [0.6, 0.5, 0.5]}}}, "in_rev-vdW-DF2": {"apart": {"CH3Cl*": "no bond to the slab", "CH3*": "C to 1 Al", "Cl*": "Cl to 1 Al and 1 Cu"}, "along_the_path": {"before": {"eV_against_the_top_on_the_structures_mesh": -0.55, "parting_C1–Cl5_Å": 1.8, "bonded": "no bond to the slab"}, "top": {"eV_against_the_top_on_the_structures_mesh": 0.0, "parting_C1–Cl5_Å": 2.18, "bonded": "Cl to 1 Al"}, "after": {"eV_against_the_top_on_the_structures_mesh": -2.37, "parting_C1–Cl5_Å": 4.38, "bonded": "C to 1 Al; Cl to 1 Al and 1 Cu"}}, "at_the_top": {"bonds_to_the_slab_Å": {"Cl5–Al(s)": [2.41]}, "own_bonds_Å": {"C1–H2": 1.09, "C1–H3": 1.09, "C1–H4": 1.09, "C1–Cl5": 2.18}, "bader_charge_e": -0.41, "bader_charges_e": {"C1": -0.07, "H2": 0.09, "H3": 0.04, "H4": 0.08, "Cl5": -0.54}, "work_function_eV": {"clean": 4.6, "with_it": 4.41}, "largest_move_of_a_slab_atom_Å": 0.15, "wavenumbers_cm-1": "391i 53 81 111 159 176 195 767 869 972 1319 1357 2981 3153 3195", "structure_Å": "C1 0.00 0.00 1.92; H2 0.27 -0.72 2.69; H3 0.37 -0.18 0.92; H4 -0.91 0.58 2.05; Cl5 1.41 1.63 2.25; Al(s) 1.41 2.54 0.01"}}, "notes": ["No barrier was sought between the gas and its adsorbed state."], "run_times": ["a search for a fragment's poses with the learned potential PET-MAD (77 atoms): 203 s on 16 vCPUs (Intel Xeon).", "a search for a step's saddles with the learned potential PET-MAD (77 atoms): 712 s on 16 vCPUs (AMD EPYC).", "rev-vdW-DF2 search for a saddle and its ends in our DFT code, with the learned potential PET-MAD choosing the steps, 2 runs (77 atoms): 603 to 1,242 s each on 16 vCPUs (AMD EPYC, Intel Xeon).", "rev-vdW-DF2 relaxation of a slab in our DFT code (72 atoms): 53 s on 16 vCPUs (Intel Xeon).", "rev-vdW-DF2 single point on a slab in our DFT code, with a search for lower electronic states, 3 runs (72 to 77 atoms): 18 to 276 s each on 16 vCPUs (AMD EPYC, Intel Xeon).", "r²SCAN+rVV10 single point on a slab in our DFT code, with a search for lower electronic states, 2 runs (72 to 77 atoms): 109 to 152 s each on 16 vCPUs (AMD EPYC, Intel Xeon).", "optB88-vdW single point on a slab in our DFT code, with a search for lower electronic states, 2 runs (72 to 77 atoms): 28 to 76 s each on 16 vCPUs (AMD EPYC, Intel Xeon).", "RPBE single point on a slab in our DFT code, with a search for lower electronic states, 2 runs (72 to 77 atoms): 21 to 34 s each on 16 vCPUs (AMD EPYC, Intel Xeon).", "searches for saddles and their ends with a learned potential, and not DFT (77 atoms): 40 s on one shared H100.", "rev-vdW-DF2 force constants of an adsorbate by finite differences in our DFT code (77 atoms): 339 s on 16 vCPUs (AMD EPYC)."]}